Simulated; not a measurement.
{"material": "amorphous Si₁₈Se₇₄Te₈", "family": "infrared chalcogenide glasses", "design": {"base": "Se", "second": "Te", "second_percent": 8, "third": "Si", "third_percent": 18, "fourth": null, "fourth_percent": 0}, "nominal_atomic_percent": {"Se": 74.0, "Si": 18.0, "Te": 8.0}, "method": "A learned potential (a NEP) cooled 6 melts of about 100 atoms (starting temperature 1200 K) at 0.7 K/ps, under 0.3 GPa, and another, PET-MAD, annealed them. r²SCAN+rVV10 then relaxed each glass's atoms and volume at 0 K. The melts were cooled under a load, which was chosen to bring six trial glasses near their measured densities. So fast a quench leaves more disorder than a real glass has, and the composition may really crystallise or unmix. VASP then calculated the cells in r²SCAN+rVV10 at one k-point, without spin. A cell counts as relaxed if no force is over 0.15 eV/Å. A learned potential proposes how the ions follow a strain or a field, and directions in which it slides are pinned. That can leave one cell's modulus a fifth too high. The moduli are Voigt's averages, an upper bound. Neighbours are counted within 0.4 Å of the sum of their covalent radii but not across four-membered rings, and their means are over the atoms. The mean bond length averages each kind of bond's median. The formation energy is from the elements' crystals and molecules, whose runs had their own cutoff and k-meshes, with no correction. The electrons' responses are plain r²SCAN's. The spectrum is of independent electrons on a finer mesh, with the empty bands raised by HSE06's shift. Tauc's line is fitted where α is 100,000 to 400,000 per cm. The index is at 1550 nm, from that spectrum alone. The index leaves out the defects' absorption, below the Tauc gap or under 0.25 eV in r²SCAN. A nearly gapless cell's index can be a fifth from the others'.", "check_against_measurements": {"summary": "Against measurements on chalcogenide films and glasses, this method's mean error, and its root-mean-square error in a change, were: density 3% low and 4% (32 cases, and 1 with no value); Young's modulus 14% low and 20% (32 cases); index 7% high and 11% (18 cases); dielectric constant κ 4% high and 24% (8 cases, and 2 with no value); Tauc gap 22% low and 29% (27 cases). Over amorphous materials of all sorts, they were 1% high and 2% for 50 bond lengths, and 1% high and 13% for 53 coordination numbers. Between like materials the Tauc gap did no better than predicting no change. There were too few cases to judge dielectric constant κ. No formation energy or thermal conductivity was compared.", "properties": {"density": {"bar": "met", "least_change_taken_as_resolved": "10%"}, "Young's modulus": {"bar": "missed, with an error in a change of 20%, against a bar of 13% and 44% for predicting no change", "least_change_taken_as_resolved": "22%"}, "refractive index": {"bar": "missed, with an error in a change of 11%, against a bar of 3.5% and 22% for predicting no change", "least_change_taken_as_resolved": "13%"}, "mean bond length": {"bar": "missed, with an error in a change of 2.7% among films, against a bar of 2% and 22% for predicting no change", "least_change_taken_as_resolved": "4%"}, "mean coordination number": {"bar": "missed, with an error in a change of 13% (15% among films), against a bar of 10% and 69% for predicting no change", "least_change_taken_as_resolved": "17%"}}, "failed": {"Tauc gap, between like materials": "an error in a change of 29%, against a bar of 9% and 24% for predicting no change"}}, "remarks": ["Tauc's line is fitted to the cells' mean r²SCAN spectrum of independent electrons, raised by that much, where α is 100,000 to 400,000 cm⁻¹."], "density_g_per_cm3": {"mean": 3.943, "standard_error": 0.018, "cells": 6}, "youngs_modulus_gpa": {"mean": 13.019, "standard_error": 0.474, "cells": 6}, "refractive_index": {"mean": 2.505, "standard_error": 0.03, "cells": 4}, "static_dielectric_constant": {"mean": 8.071, "standard_error": 0.532, "cells": 3}, "tauc_gap_ev": {"mean": 1.387, "standard_error": 0.121, "cells": 4}, "mean_coordination": {"mean": 2.373, "standard_error": 0.007, "cells": 6}, "mean_bond_length_angstrom": {"mean": 2.35, "standard_error": 0.003, "cells": 6}, "formation_energy_ev_per_atom": {"mean": -0.179, "standard_error": 0.003, "cells": 6}, "reuss_lower_bound_on_youngs_modulus_gpa": 11.108, "neighbours": {"Se": {"Se": {"number": 0.82, "median_distance_angstrom": 2.363}, "Si": {"number": 0.975, "median_distance_angstrom": 2.29}, "Te": {"number": 0.207, "median_distance_angstrom": 2.582}}, "Si": {"Se": {"number": 4.009, "median_distance_angstrom": 2.29}}, "Te": {"Se": {"number": 1.917, "median_distance_angstrom": 2.582}, "Te": {"number": 0.208, "median_distance_angstrom": 2.729}}}, "spectrum": {"note": "Near and below the gap it includes the defect states that so fast a quench leaves.", "photon_energy_ev": [0.4, 0.9, 1.4, 1.9, 2.4, 2.9, 3.4, 3.9, 4.4], "epsilon_2": [0.0, 0.493, 0.462, 1.337, 2.727, 4.073, 4.895, 5.61, 5.544]}, "notes_on_the_results": {"remarks": ["Cell 1 gave no response to a field. Its ε∞ was very uneven or far too large, as a level in the gap can make it, and is left out.", "HSE06's highest filled and lowest empty levels at Γ, which may be a defect's, lie 0.56, 1.54, 1.08, 1.79 eV apart in the cells. It puts the six levels on each side of the gap 0.55 eV further apart, on average, than r²SCAN does.", "The cells' own indices are 2.546, 2.483, 2.559, 2.427, and those cells' mean density is 3.955 g/cm³."]}, "run_times": ["melt and quench on a learned NEP in LAMMPS, and an anneal on PET-MAD-S 1.6, 6 runs (100 atoms): 698 to 1,073 s each on 4 vCPUs (AMD EPYC, Intel Xeon).", "r²SCAN+rVV10 relaxation in VASP, 6 runs (100 atoms): 556 to 1,237 s each on 16 vCPUs (AMD EPYC, Intel Xeon).", "r²SCAN response to a field in VASP, 4 runs (100 atoms): 1,587 to 3,785 s each on 16 vCPUs (AMD EPYC, Intel Xeon).", "r²SCAN+rVV10 force constants in VASP, 4 runs (100 atoms): 481 to 715 s each on 16 vCPUs (AMD EPYC, Intel Xeon).", "r²SCAN+rVV10 elastic constants in VASP, 6 runs (100 atoms): 933 to 2,047 s each on 16 vCPUs (AMD EPYC).", "HSE06 levels in VASP, 4 runs (100 atoms): 163 to 224 s each on 16 vCPUs (AMD EPYC).", "r²SCAN optical spectrum in VASP, 4 runs (100 atoms): 548 to 1,176 s each on 16 vCPUs (AMD EPYC)."]}